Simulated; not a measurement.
{"material": "amorphous Ga₄₁In₃₂Zn₂₇ oxide", "nominal_atomic_percent": {"Ga": 17.34, "In": 13.53, "O": 57.72, "Zn": 11.42}, "how_its_cells_were_made": "The learned potential PET-MAD-S 1.6 cooled 6 melts of about 99 atoms (starting temperature 3200 to 3500 K) at 70 to 78 K/ps, with its pressure corrected to DFT's, to 45% of their starting temperature, and then to 300 K in a few ps. VASP, in r²SCAN+rVV10 without spin, then relaxed each glass's atoms and volume at 0 K. Springs kept the hot anions from pairing. So fast a quench leaves more disorder than a real glass has, and the composition may really crystallise or unmix.", "cells": 6, "density": {"method": "The volume that VASP's r²SCAN+rVV10 gave after the learned potential's quench.", "known_error": "It was 4% from the measured density (root mean square) in 45 oxide glasses and dense films.", "g_per_cm3": 5.81}, "thermal_conductivity": {"method": "Calculated by the harmonic theory of Allen and Feldman, in r²SCAN+rVV10 without spin, by our plane-wave PAW DFT code. That relaxed each cell's atoms again at its volume, to 0.003 eV/Å, and found its force constants by perturbation theory, at 500 eV and Γ. They were interpolated to 4×4×4 wavevectors, with the long-ranged forces of the Born charges. A mode's diffusivity sums its couplings to the others by the heat flux, and we gave that sum's delta function a Gaussian's standard deviation of 0.96 to 1.1 meV, which is four spacings of the lower half of the modes. The modes have Bose–Einstein statistics, and the structure is frozen at every temperature. Anharmonicity, the long free paths of sound waves, any electrons' heat and a film's interfaces are left out.", "known_error": "It usually reads low, and it failed its check on films. For about 55 bulk oxide glasses at room temperature, it gave a median 0.8 of the measured value, and 0.65 to 1.1 for eight in ten. About a quarter of those were measured as diffusivities, which we multiplied by our own heat capacities. For 19 oxide and nitride films the median was 0.8 too, but that range was 0.5 to 1.6, and it predicted the changes between one laboratory's films no better than assuming none. In–Zn and In–Ga–Zn oxides read 0.45 to 0.75, and no oxide of Hf or Zr could be checked. Other temperatures are nearly unchecked, and the cold values can be much lower still, as Si₃N₄'s was at 100 K.", "numerical_tests": "In tests on three to fourteen oxide cells each, other k-points, a higher cutoff or HSE06 moved the value at 300 K by under 2%. Twice the atoms moved Al₂O₃'s by 2%, and SiO₂'s by −1 ± 8%. VASP's force constants, with our own sum, agreed within 3% in two cells.", "cautions": ["Some of these results are doubtful; see the notes after them."], "at_300_k_w_per_m_k": 0.753, "its_standard_error_over_the_cells": 0.01, "by_cell_at_300_k_w_per_m_k": {"1": 0.777, "2": 0.722, "3": 0.718, "4": 0.731, "5": 0.794, "6": 0.773}, "thermal_diffusivity_at_300_k_mm2_per_s": 0.298, "by_temperature_w_per_m_k": {"100 K": 0.445, "150 K": 0.571, "200 K": 0.655, "250 K": 0.713, "300 K": 0.753, "400 K": 0.801, "500 K": 0.828, "600 K": 0.844}, "notes_on_the_results": {"cautions": ["In cell 6, the Bragg reflections are near or over our limit for a glass, so there may be some crystalline order.", "In cell 4, some interpolated modes away from Γ are imaginary, and are left out."]}}, "minimum_thermal_conductivity": {"method": "Cahill and Pohl's formula, for comparison, with the speeds of sound from Voigt's averages of VASP's r²SCAN+rVV10 elastic constants. For those a learned potential proposed how the ions follow a strain.", "known_error": "For about 75 oxides and nitrides, the value at 300 K was a median 1.0 times the measured one, and 0.7 to 1.6 for eight in ten. Such cells' Young's moduli average about a fifth under the measured ones, so the speeds are probably a tenth low.", "longitudinal_and_transverse_speeds_km_per_s": [4.86, 2.49], "at_300_k_w_per_m_k": 0.91, "at_high_temperature_w_per_m_k": 1.0}, "thermodynamics": {"method": "Our harmonic sums over the same r²SCAN+rVV10 modes of our DFT code, at constant volume.", "known_error": "They weren't checked against measurements. They leave out anharmonicity, expansion, the glass transition and the configurational entropy.", "heat_capacity_j_per_g_k": {"100 K": 0.198, "150 K": 0.284, "200 K": 0.35, "250 K": 0.399, "300 K": 0.435, "400 K": 0.481, "500 K": 0.507, "600 K": 0.522}, "vibrational_entropy_at_300_k_j_per_k_and_mole_of_atoms": 21.7, "zero_point_energy_mev_per_atom": 64.1}, "vibrations": {"method": "Our sums over the same harmonic r²SCAN+rVV10 modes and Allen–Feldman diffusivities of our DFT code, with the cells pooled. A participation ratio is 1 where all atoms share a mode's energy equally.", "known_error": "They weren't checked against measurements. In four cells of various glasses, VASP's wavenumbers agreed within about 5 cm⁻¹ (root mean square). So small a cell describes the lowest band poorly, and overstates a localised mode's participation ratio.", "columns": ["per cent of the modes", "their mean diffusivity in mm²/s", "per cent of the conductivity at 300 K", "their mean participation ratio at Γ", "per cent of the infrared intensity at Γ, by the Born charges of every cell"], "by_wavenumber_per_cm": {"0 to 50": [2.0, 0.83, 7.0, 0.21, 0.2], "50 to 100": [9.3, 0.461, 18.4, 0.28, 1.4], "100 to 150": [12.1, 0.399, 20.3, 0.35, 2.4], "150 to 200": [10.1, 0.357, 14.8, 0.4, 3.8], "200 to 250": [8.5, 0.297, 10.0, 0.4, 5.1], "250 to 300": [7.6, 0.22, 6.3, 0.37, 5.8], "300 to 350": [6.4, 0.182, 4.2, 0.3, 7.7], "350 to 400": [5.5, 0.168, 3.1, 0.22, 10.5], "400 to 450": [4.9, 0.184, 2.8, 0.2, 12.3], "450 to 500": [6.0, 0.195, 3.4, 0.22, 15.0], "500 to 550": [5.7, 0.206, 3.1, 0.22, 10.7], "550 to 600": [5.9, 0.184, 2.6, 0.21, 8.1], "600 to 650": [5.1, 0.171, 1.9, 0.17, 6.4], "650 to 700": [4.8, 0.147, 1.4, 0.15, 5.3], "700 to 750": [3.7, 0.11, 0.7, 0.1, 3.3], "750 to 800": [1.7, 0.049, 0.1, 0.04, 1.4], "800 to 850": [0.6, 0.014, 0.0, 0.02, 0.5]}}, "dielectric_response": {"method": "Perturbation theory in r²SCAN+rVV10 by our DFT code, on a shifted 2×2×2 mesh, with the ions' part from the harmonic modes at Γ. One soft mode can dominate that part in a cell, so these are medians over every cell.", "known_error": "These weren't themselves checked against measurements. In 356 oxide cells both constants were a median 2% above those of a method in VASP, whose static constant erred by about 25% against measured oxides. That one was 1.6 to 1.8 times too high for five of nine films with much La or Zr, and only 0.4 to 0.6 of the four highest measured constants, those of Nb₂O₅, SrTa₂O₆, LaLuO₃ and a bismuth borate.", "electronic_dielectric_constant": 3.96, "static_dielectric_constant": 14.1, "mean_born_charges_e": {"Ga": 2.88, "In": 3.2, "O": -2.03, "Zn": 2.11}}, "run_times": ["r²SCAN+rVV10 relaxation, perturbation theory with a field and Allen–Feldman sums in our DFT code, 6 runs (97 to 104 atoms): 512 to 879 s each on 16 vCPUs (AMD EPYC)."]}